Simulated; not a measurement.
{"formula": "Na2U2O7", "space_group": "C2/m", "property": "large polarons", "method": {"name": "r²SCAN, by Fröhlich's model and Feynman's solution of it, from the band masses, the Born charges and the vibrations at Γ", "program": "dft", "known_error": "In our tests on six simple semiconductors and halides, the electrons' coupling lay within 20% of the value that follows from measurements in five (listed by Devreese, arXiv:cond-mat/0004497) and was half of it in CuCl (whose measured phonon we took from memory), and holes, edges of d or f bands and compounds of Pb, Bi or Po weren't tested."}, "notes": ["Spin–orbit coupling is left out. Where an edge is made of the levels of U, other than s levels, it can change that carrier's mass severalfold, and the other values change with the mass.", "Masses are in electron masses, at the polar phonons' energy from each band edge, and α is the Fröhlich coupling. The model leaves out short-range forces, which can trap a carrier whatever its α.", "Here k is in the reciprocal vectors of the cell that is given.", "The remaining notes are on the crystal's structure and ground state.", "Where empty 5f levels set the gap, that in r²SCAN can be far narrower than a hybrid functional's, and we haven't tested it against measurement.", "With spin–orbit coupling a gap in r²SCAN is usually too narrow, so it needn't be nearer the real one than the gap without."], "caution": "Some of these results are doubtful; see the notes after them.", "values": {"electron_frohlich_coupling": null, "electron_polaron_binding_meV": null, "electron_polaron_mass_m_e": null, "hole_frohlich_coupling": null, "hole_polaron_binding_meV": null, "hole_polaron_mass_m_e": null, "mean_longitudinal_polar_phonon_meV": null}, "structure": {"cell": {"a": 12.806, "b": 7.805, "c": 6.902, "beta": 111.62}, "sites": [["Na", "2a", 0, 0, 0], ["Na", "2b", 0, 0.5, 0], ["Na", "4h", 0, 0.2455, 0.5], ["U", "4e", 0.25, 0.25, 0], ["U", "4i", 0.2593, 0, 0.5426], ["O", "4i", 0.1053, 0, 0.4488], ["O", "4i", 0.289, 0, 0.8986], ["O", "4i", 0.4148, 0, 0.6321], ["O", "8j", 0.0953, 0.2099, 0.89], ["O", "8j", 0.2431, 0.2958, 0.6811]], "relaxed_in": "r²SCAN", "starting_structure": "a calculated one from the Materials Project"}, "ground_state": {"method": "r²SCAN", "program": "dft", "energy_above_hull_meV_per_atom": 0, "magnetic_order": "none"}, "notes_on_the_results": {"notes": ["A polar vibration is so soft that the coupling depends on small errors in the forces. The lowest polar one lies at 6i cm⁻¹, and its kinetic energy is 93% Na. Adding (2.5 meV)² to the square of each vibration's energy changes the coupling by more than our limit of 8%.", "ε∞ is 4.03 and ε₀ is too large to be sure of, and 1/ε∞ − 1/ε₀, as a mean over directions, is 0.250. The longitudinal polar modes that screen most lie between 3 and 101 meV. One mean stands for them only roughly. Of all this, only ε∞ counts as a value.", "Electrons, at the zone-boundary point k = (1, 0, 0): the conductivity mass is 11, and α uses ⟨√m⟩² = 14. Summed over the polar modes, α is 30.35, and with a mean phonon of 22 meV the length √(ħ/2mω) is 3.5 Å. The polaron is bound by 2260 meV, and its mass is 430000. With the band's anisotropy, the coupling is taken to add to the polaron's mass as α = 37.89 would in a round band. By direction and band, the masses run from about 7.2 to 160 or more, so one mass stands for them only roughly. The polaron's binding and mass are unsure, since so strongly coupled a carrier may well trap itself and hop, which a large polaron's model doesn't describe. None of these numbers for the electrons counts as a value, since they rest on that soft vibration, and since in r²SCAN another valley at the zone-boundary point k = (1, 0, −0.5), or a flat stretch of the band, lies within 0.05 eV of their edge, and the model leaves that out.", "Holes, at Γ: the conductivity mass is 4.0, and α uses ⟨√m⟩² = 4.2. Summed over the polar modes, α is 14.93, and with a mean phonon of 24 meV the length √(ħ/2mω) is 6.1 Å. The polaron is bound by 648 meV, and its mass is 5400. With the band's anisotropy, the coupling is taken to add to the polaron's mass as α = 16.87 would in a round band. The polaron's binding and mass are unsure, since so strongly coupled a carrier may well trap itself and hop, which a large polaron's model doesn't describe. None of these numbers for the holes counts as a value, since they rest on that soft vibration.", "The lowest vibration at Γ, at 6i cm⁻¹, is too near zero to tell whether the crystal would distort."]}, "run_times": {"this_property": ["r²SCAN DFPT Γ-point phonons, permittivity and Born charges with their ground state (22 atoms, 60 k-points, 72-point k-mesh for the field's response in a reduced basis): 32 min on 16 vCPUs (AMD EPYC).", "r²SCAN single point with band energies, 2 runs (22 atoms, 30 k-points, bands at 105 k-points): 15 to 18 s each on 16 vCPUs (AMD EPYC).", "r²SCAN single point with band energies, 3 runs (22 atoms, 30 k-points, bands at 5 k-points): 11 to 15 s each on 4 vCPUs (AMD EPYC), summing to 39 s.", "Together these used 8.8 vCPU-hours."]}}